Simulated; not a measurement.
{"property": "hyperfine couplings of a paramagnetic defect, as ESR and ENDOR would see them", "host": "monoclinic HfO₂", "formula": "HfO2", "defect": "an interstitial O next to an interstitial O", "symbol": "O_i–O_i", "charge": -1, "spin_S": "1/2", "method": "Every coupling is calculated by DFT, and not measured, in the plane-wave PAW program VASP 6.6.1 (a patched build), with the tensors as in Szász, Hornos, Marsman and Gali (Phys. Rev. B 88, 075202). Each is under its method's name: the screened hybrid HSE06; DD-PBE0, an unscreened hybrid with a share of 1/ε∞ = 0.22 of exact exchange (with ε∞ from r²SCAN in our DFT code); the meta-GGA r²SCAN; or the GGA PBEsol. With less exact exchange a trapped carrier tends to spread further. The cell has 144 sites, on r²SCAN's lattice from our DFT code, with the Γ point alone, a cutoff of 400 eV and the PAW files Hf_sv and O. The starting structure and the spin came from an earlier search over sites, shapes and spins, in r²SCAN and HSE06 in our DFT code. HSE06 relaxed it at that spin, aiming at forces under 0.05 eV/Å. Each method was then made self-consistent at that one structure and spin, from HSE06's orbitals. The contact term includes VASP's perturbative term for the core's polarisation at O, which VASP finds with a GGA's potential in every method. It leaves out the frozen core's polarisation at Hf. No quadrupole coupling is given for Hf, as the field gradient there depends too much on the PAW file or on spin–orbit coupling. The calculation is scalar-relativistic, with no spin–orbit coupling, and so has no g shift and no orbital term. It has no vibrations either. Nuclear spins, moments and abundances are from EasySpin's table, after Stone (IAEA INDC(NDS)-0658 and 0650).", "lab_check": "For nuclei other than transition-metal guests' own, the method passed its check against 73 measured couplings of 45 centres: HSE06's median error in a coupling's size was 7%, with 65 within 30%. DD-PBE0's was 7%, r²SCAN's 10% and PBEsol's 19%. HSE06's median error in 16 measured quadrupole couplings' sizes was 8%, and 58 of 71 centres had the point group of their source's model. Signs weren't checked, and many of the measured values were read from abstracts or from others' tables. Another 8 measured centres have no finished calculation.", "known_error": "In tests in HSE06 on a few centres, the largest coupling of the atom with the most spin changed by up to 7% in a cell twice as large (5 centres, in SiC, AlN, Si₃N₄ and HfO₂), by up to 3% with a higher cutoff and finer grids (9 centres), and by under 1% when relaxed further (10). In the first two of those tests, weaker couplings changed by up to 11% and 6%. All of those were at the Γ point. For five more centres in smaller cells of InGaZnO₄, In₂O₃ and ZnO, three of them at a mean-value point, the higher cutoff and finer grids changed none by over 4%. In narrower gaps the spin reaches further, and the errors are larger: for Se⁺ in Si, in PBEsol, 512 sites on a mesh changed the nearest Si's coupling by about 20%, and a weaker one by over a factor of two. Each PAW file was tested on a few small radicals or free ions, against all-electron X2C in PySCF in the same functional, with the coupling's operator by our own code. Each isotope below has VASP's error in a for the worst test with s-like spin, and for the worst with pure p or d spin, whose a comes from polarisation alone, where there was such a test. Those errors are percentages of the all-electron HSE06 value, and a positive one lies on the side away from zero. With p or d spin, much of r²SCAN's and PBEsol's difference from HSE06 in a is this error in the core's treatment, so b and the atoms' spins compare the functionals more fairly. The field gradients weren't tested in that way. Quadrupole couplings of B, Zn, Ga, Ge and In may be somewhat off. Searching 61 defects again, with three times the random moves, found a lower state at 7 of their 183 stable charges (4%).", "definitions": "Couplings are for H = S·A·I, with the state's whole spin S, and include the sign of the isotope's magnetic moment. The isotropic part a is the contact term. The axial part b is half of the dipolar principal value of largest size, so an axial tensor has a + 2b along its axis and a − b across it. At g = 2, 28.0 MHz splits a line by 1 mT. Vzz is the electric field gradient's principal value of largest size, and η is |Vxx − Vyy|/|Vzz|. In the methods other than HSE06, b and Vzz are from the principal values whose axes lie nearest to HSE06's. An atom's spin is the net spin, in electrons, of all the space that is nearer to it than to any other atom, so a vacancy's is shared among its neighbours. The parts by angular momentum are those within its PAW sphere, which misses much of a diffuse orbital and can take in some of a neighbour's. Places are in Å from the defect's middle. They and the axes are in the Cartesian frame of the primitive cell below. A small v is a vacancy.", "notes": ["In the search this charge was never the lowest, at any Fermi level in the gap, so it would be seen only out of equilibrium, as after light or irradiation."], "structure_in_HSE06": {"in_words": "One O lies between the sites, with 4 O at 2.01 to 2.56 Å and 3 Hf at 2.09 to 2.36 Å. One O lies 0.91 Å from a 3-fold site of O, with 1 O at 1.46 Å and 3 Hf at 2.17 to 2.79 Å. Those two atoms are 4.48 Å apart.", "atoms_as_element_x_y_z_spin": ["O 0.77 0.49 -2.05 0.57", "O -0.77 -0.49 2.05 0.00", "O -0.18 -1.30 0.98 0.00", "O 1.17 2.03 -3.27 0.41", "Hf 2.08 0.12 -3.63 -0.02", "Hf 1.64 2.21 -1.08 -0.01", "Hf -1.64 -2.47 2.12 0.00", "Hf 1.28 0.22 1.69 0.00", "O 0.33 1.06 0.11 0.02", "Hf -1.06 -0.19 -0.71 0.00", "O 0.19 1.81 2.43 0.00", "O 0.00 -1.82 -1.36 0.03", "O -0.96 -1.95 4.10 0.00", "O 0.46 -1.07 -4.05 0.00", "O 3.32 1.20 -1.99 0.00", "O -2.66 -1.34 0.37 0.00", "O -1.87 1.24 -2.03 0.00", "O 2.84 -1.35 -2.23 0.00", "O -2.30 1.32 0.60 0.00", "O -3.22 -1.35 3.04 0.00", "O -2.67 1.18 3.23 0.00", "Hf -2.04 -0.31 4.67 0.00", "O 1.91 -1.33 3.03 0.00"]}, "spin_on_all_atoms_by_element": {"HSE06": {"Hf": -0.04, "O": 1.04}, "DD-PBE0": {"Hf": -0.04, "O": 1.04}, "r²SCAN": {"Hf": -0.04, "O": 1.04}, "PBEsol": {"Hf": -0.02, "O": 1.02}}, "isotopes": {"¹⁷O": {"I": "5/2", "γ/2π_MHz/T": -5.774, "Q_barn": -0.0256, "natural_abundance_percent": 0.038, "tests_on_radicals": {"with s-like spin": {"all_electron_a_in_HSE06_MHz": -275, "VASP's_error_percent": {"HSE06": 3, "r²SCAN": 15, "PBEsol": 6}}, "with pure p spin": {"all_electron_a_in_HSE06_MHz": -58.8, "VASP's_error_percent": {"HSE06": 5, "r²SCAN": 69, "PBEsol": 19}}, "VASP's_error_in_b_in_HSE06_percent": 2}}, "¹⁷⁷Hf": {"I": "7/2", "γ/2π_MHz/T": 1.728, "Q_barn": 3.37, "natural_abundance_percent": 18.6, "tests_on_radicals": {"with pure d spin": "none", "with s-like spin": {"all_electron_a_in_HSE06_MHz": 511, "VASP's_error_percent": {"HSE06": 10, "r²SCAN": 10, "PBEsol": 12}}, "VASP's_error_in_b_in_HSE06_percent": -7}}}, "about_the_shells": "No symmetry was imposed on the runs. The approximate point group has those of the crystal's operations that keep the nearby atoms within 0.07 Å (0.2 Å in a flexible network, if its bonds match), and the main spins and their couplings within 15%, in HSE06 or on a mesh if one was run. Spins and tensors are averaged over it, since the supercell and its k-point often have less symmetry than the defect. Where they split like nuclei by more than that, the group found is too low. A shell is the nuclei of one element that lie about as far from the defect's middle and whose principal values match within about 5% of the largest, by symmetry or by chance. Its values are their mean, and its place, neighbours and axis are those of one of them. Only the defect's own atoms, those with the most spin and the most strongly coupled are given, and none that lies nearly as close to the defect's image in the next cell. The values are for one frozen structure, whose spin can be gathered on fewer atoms than ESR finds. A real centre that hops or tunnels between like distortions shows their average, and one on another of the host's sites may differ.", "approximate_point_group": "C1", "shells": [{"nucleus": "¹⁷O", "count": 1, "role": "the defect's own and the one with the most spin in HSE06", "place_Å": "0.77 0.49 -2.05", "neighbours": "2 O at 2.01 to 2.27 Å and 3 Hf at 2.09 to 2.36 Å", "spin_on_each_atom": {"HSE06": 0.566, "DD-PBE0": 0.56, "r²SCAN": 0.543, "PBEsol": 0.506}, "spin_in_its_sphere_in_HSE06": {"s": 0.011, "p": 0.492}, "isotropic_a_MHz": {"HSE06": -57.8, "DD-PBE0": -54.5, "r²SCAN": -86.6, "PBEsol": -37.2}, "core's_part_of_a_in_HSE06_MHz": 81.4, "axial_b_MHz": {"HSE06": -93.3, "DD-PBE0": -92.5, "r²SCAN": -90.0, "PBEsol": -81.4}, "principal_values_in_HSE06_MHz": [-244, 36.0, 35.1], "axis_of_b_in_HSE06": "-0.08 0.75 -0.66", "quadrupole_coupling_eQVzz/h_MHz": {"HSE06": -8.07, "DD-PBE0": -7.97, "r²SCAN": -7.53, "PBEsol": -6.63}, "η_in_HSE06": 0.27}, {"nucleus": "¹⁷O", "count": 1, "role": "the defect's own", "place_Å": "-0.77 -0.49 2.05", "from_the_nearest_atom_with_the_most_spin_Å": 4.48, "neighbours": "1 O at 1.46 Å and 3 Hf at 2.17 to 2.79 Å", "spin_on_each_atom": {"HSE06": 0.0, "DD-PBE0": 0.0, "r²SCAN": 0.0, "PBEsol": 0.001}, "isotropic_a_MHz": {"HSE06": 0.07, "DD-PBE0": 0.09, "r²SCAN": 0.09, "PBEsol": 0.1}, "core's_part_of_a_in_HSE06_MHz": 0.02, "axial_b_MHz": {"HSE06": -0.09, "DD-PBE0": -0.09, "r²SCAN": -0.12, "PBEsol": -0.18}, "principal_values_in_HSE06_MHz": [0.21, 0.11, -0.1], "axis_of_b_in_HSE06": "-0.30 -0.64 0.71", "quadrupole_coupling_eQVzz/h_MHz": {"HSE06": -18.8, "DD-PBE0": -18.7, "r²SCAN": -18.6, "PBEsol": -17.6}, "η_in_HSE06": 0.33}, {"nucleus": "¹⁷O", "count": 1, "place_Å": "1.17 2.03 -3.27", "from_the_nearest_atom_with_the_most_spin_Å": 2.01, "neighbours": "1 O at 2.01 Å and 3 Hf at 2.08 to 2.25 Å", "spin_on_each_atom": {"HSE06": 0.409, "DD-PBE0": 0.408, "r²SCAN": 0.403, "PBEsol": 0.395}, "spin_in_its_sphere_in_HSE06": {"s": 0.009, "p": 0.358}, "isotropic_a_MHz": {"HSE06": -52.6, "DD-PBE0": -49.7, "r²SCAN": -71.5, "PBEsol": -34.4}, "core's_part_of_a_in_HSE06_MHz": 60.3, "axial_b_MHz": {"HSE06": -69.2, "DD-PBE0": -69.0, "r²SCAN": -67.9, "PBEsol": -63.8}, "principal_values_in_HSE06_MHz": [-191, 17.1, 16.2], "axis_of_b_in_HSE06": "0.34 0.77 -0.54", "quadrupole_coupling_eQVzz/h_MHz": {"HSE06": -4.41, "DD-PBE0": -4.4, "r²SCAN": -4.23, "PBEsol": -3.96}, "η_in_HSE06": 0.35}, {"nucleus": "¹⁷⁷Hf", "count": 1, "place_Å": "2.08 0.12 -3.63", "from_the_nearest_atom_with_the_most_spin_Å": 2.09, "neighbours": "8 O at 2.06 to 2.31 Å", "spin_on_each_atom": {"HSE06": -0.015, "DD-PBE0": -0.015, "r²SCAN": -0.014, "PBEsol": -0.01}, "spin_in_its_sphere_in_HSE06": {"s": -0.001, "p": -0.001, "d": -0.015}, "isotropic_a_MHz": {"HSE06": -28.1, "DD-PBE0": -27.2, "r²SCAN": -26.3, "PBEsol": -21.5}, "axial_b_MHz": {"HSE06": -0.62, "DD-PBE0": -0.6, "r²SCAN": -0.61, "PBEsol": -0.5}, "principal_values_in_HSE06_MHz": [-29.3, -27.7, -27.2], "axis_of_b_in_HSE06": "0.73 -0.53 -0.43"}, {"nucleus": "¹⁷⁷Hf", "count": 1, "place_Å": "1.64 2.21 -1.08", "from_the_nearest_atom_with_the_most_spin_Å": 2.16, "neighbours": "8 O at 2.05 to 2.33 Å", "spin_on_each_atom": {"HSE06": -0.013, "DD-PBE0": -0.013, "r²SCAN": -0.012, "PBEsol": -0.009}, "spin_in_its_sphere_in_HSE06": {"s": -0.001, "p": -0.001, "d": -0.012}, "isotropic_a_MHz": {"HSE06": -20.3, "DD-PBE0": -19.6, "r²SCAN": -18.7, "PBEsol": -16.1}, "axial_b_MHz": {"HSE06": -0.64, "DD-PBE0": -0.62, "r²SCAN": -0.6, "PBEsol": -0.47}, "principal_values_in_HSE06_MHz": [-21.6, -20.2, -19.1]}, {"nucleus": "¹⁷O", "count": 1, "place_Å": "0.00 -1.82 -1.36", "from_the_nearest_atom_with_the_most_spin_Å": 2.52, "neighbours": "3 Hf at 2.04 to 2.11 Å", "spin_on_each_atom": {"HSE06": 0.028, "DD-PBE0": 0.029, "r²SCAN": 0.033, "PBEsol": 0.038}, "spin_in_its_sphere_in_HSE06": {"s": 0.001, "p": 0.024}, "isotropic_a_MHz": {"HSE06": -8.82, "DD-PBE0": -8.63, "r²SCAN": -10.7, "PBEsol": -7.5}, "core's_part_of_a_in_HSE06_MHz": 4.05, "axial_b_MHz": {"HSE06": -5.17, "DD-PBE0": -5.25, "r²SCAN": -5.93, "PBEsol": -6.27}, "principal_values_in_HSE06_MHz": [-19.2, -3.7, -3.62], "axis_of_b_in_HSE06": "0.46 0.86 -0.24", "quadrupole_coupling_eQVzz/h_MHz": {"HSE06": 1.22, "DD-PBE0": 1.17, "r²SCAN": 0.98, "PBEsol": 0.82}, "η_in_HSE06": 0.66}, {"nucleus": "¹⁷⁷Hf", "count": 1, "place_Å": "-0.77 2.79 -3.25", "from_the_nearest_atom_with_the_most_spin_Å": 3.02, "neighbours": "7 O at 2.05 to 2.25 Å", "spin_on_each_atom": {"HSE06": -0.01, "DD-PBE0": -0.009, "r²SCAN": -0.009, "PBEsol": -0.006}, "spin_in_its_sphere_in_HSE06": {"p": -0.001, "d": -0.009}, "isotropic_a_MHz": {"HSE06": -11.4, "DD-PBE0": -11.0, "r²SCAN": -11.1, "PBEsol": -9.26}, "axial_b_MHz": {"HSE06": -0.39, "DD-PBE0": -0.37, "r²SCAN": -0.38, "PBEsol": -0.29}, "principal_values_in_HSE06_MHz": [-12.2, -11.3, -10.7], "axis_of_b_in_HSE06": "0.74 -0.67 -0.04"}, {"nucleus": "¹⁷O", "count": 1, "place_Å": "0.33 1.06 0.11", "from_the_nearest_atom_with_the_most_spin_Å": 2.27, "neighbours": "3 Hf at 2.03 to 2.11 Å and 1 O at 2.27 Å", "spin_on_each_atom": {"HSE06": 0.022, "DD-PBE0": 0.023, "r²SCAN": 0.029, "PBEsol": 0.038}, "spin_in_its_sphere_in_HSE06": {"s": 0.001, "p": 0.02}, "isotropic_a_MHz": {"HSE06": -2.67, "DD-PBE0": -2.54, "r²SCAN": -4.15, "PBEsol": -2.0}, "core's_part_of_a_in_HSE06_MHz": 3.44, "axial_b_MHz": {"HSE06": -4.38, "DD-PBE0": -4.52, "r²SCAN": -5.56, "PBEsol": -6.59}, "principal_values_in_HSE06_MHz": [-11.4, 1.89, 1.54], "axis_of_b_in_HSE06": "-0.48 0.59 0.65", "quadrupole_coupling_eQVzz/h_MHz": {"HSE06": 2.22, "DD-PBE0": 2.17, "r²SCAN": 2.02, "PBEsol": 1.7}, "η_in_HSE06": 0.52}], "agreement_between_methods": {"about": "Each is against HSE06. The overlap is 1 − Σ|s − s′|/Σ(|s| + |s′|) over all atoms, and is 1 where their spins are the same. The counts and the mean are over the shells above that have a principal value of 5 MHz or more in HSE06, and the mean is of the changes' sizes, in the principal value whose axis lies nearest to that of HSE06's largest. DD-PBE0 has nearly HSE06's share of exact exchange in this host, so their agreement is little test.", "DD-PBE0": {"overlap_of_the_atoms'_spins": 0.99, "shells_with_the_same_sign_of_a": "7 of 7", "same_strongest_shell": true, "mean_change_in_the_largest_principal_value_percent": 2}, "r²SCAN": {"overlap_of_the_atoms'_spins": 0.97, "shells_with_the_same_sign_of_a": "7 of 7", "same_strongest_shell": true, "mean_change_in_the_largest_principal_value_percent": 12}, "PBEsol": {"overlap_of_the_atoms'_spins": 0.93, "shells_with_the_same_sign_of_a": "7 of 7", "same_strongest_shell": true, "mean_change_in_the_largest_principal_value_percent": 19}}, "host_crystal": {"space_group": "P2_1/c", "primitive_cell_Å": ["5.1136 0.0000 -0.0068", "0.0000 5.1816 0.0000", "-0.8647 0.0000 5.2237"], "supercell_matrix": [[-1, 2, -1], [1, 2, 1], [2, -1, -1]], "nearest_image_Å": 12.4}, "run_times": ["a rough start in PBEsol or PBEsol+U, an HSE06 relaxation, and the couplings in HSE06 and then in the three other methods, in VASP (146 atoms): 10,956 s on 16 vCPUs (Intel Xeon)."]}